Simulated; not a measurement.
{"formula": "Na2SrCeS4", "space_group": "P2/m", "property": "spin–orbit splittings at the band edges", "method": {"name": "r²SCAN with spin–orbit coupling", "program": "dft", "known_error": "In our tests on 11 semiconductors with no atom heavier than tellurium, r²SCAN's split-off energies were typically 5% under the measured ones (in Carrier and Wei, arXiv:cond-mat/0403409), while its gaps are usually too narrow, and its spin splittings have had only one test against measurement (Sakano et al., arXiv:1205.3005)."}, "notes": ["The bands, and so the gap, were made self-consistent with spin–orbit coupling, with no atom moved.", "The crystal has an inversion, which with time reversal keeps every level twofold, so no band's spins are split.", "Coordinates of k are in the reciprocal axes of the conventional cell.", "The remaining notes are on the crystal's structure and ground state.", "r²SCAN leaves the 4f electron of trivalent Ce at the Fermi level, which can make an insulator a metal. A partly filled 4f shell has several states in r²SCAN, and a calculation can end in one that is up to 0.1 eV per atom above the lowest.", "The gap in r²SCAN is typically 20 to 30% too narrow, by our tests."], "caution": "The crystal's structure or ground state is in some doubt; see the notes after the results.", "structure": {"cell": {"a": 6.996, "b": 4.156, "c": 7.207, "beta": 109.78}, "sites": [["Na", "1a", 0, 0, 0], ["Na", "1f", 0, 0.5, 0.5], ["Sr", "1e", 0.5, 0.5, 0], ["Ce", "1g", 0.5, 0, 0.5], ["S", "2m", 0.266, 0, 0.7295], ["S", "2n", 0.2679, 0.5, 0.2734]], "relaxed_in": "r²SCAN", "starting_structure": "a calculated one from the Alexandria database"}, "values": {"r²SCAN_gap_without_the_coupling_eV": 1.16, "r²SCAN_gap_with_the_coupling_eV": 1.02, "valence_top_at": "near k = (0.33, 0.04, −0.42)", "conduction_bottom_at": "zone-boundary point k = (0, 0.5, 0)", "valence_spin_splitting_meV": 0, "valence_spin_splitting_coefficient_α_eV_Å": 0, "conduction_spin_splitting_meV": 0, "conduction_spin_splitting_coefficient_α_eV_Å": 0}, "ground_state": {"method": "r²SCAN", "program": "dft", "energy_above_hull_meV_per_atom": 31, "magnetic_order": "none"}, "notes_on_the_results": {"notes": ["Without the coupling, neither edge is a threefold level that lies clear of the other bands, so no split-off energy is given.", "The remaining notes are on the crystal's structure and ground state.", "Its Ce comes out tetravalent, with no moment, which is doubtful in a compound without N, O, F or Cl: in our tests Ce was trivalent in all 30 such compounds that had a gap and a measured structure, though most of their formulas ask for that. So the real crystal, if it exists, may have moments on Ce, and then a narrower gap or none, whatever the method's usual error."]}, "run_times": {"this_property": ["r²SCAN+SOC single point with band energies (8 atoms, 48 k-points, with a search for the band edges over many further k-points): 20 s on 16 vCPUs (Intel Xeon)."]}}